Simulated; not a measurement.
{"formula": "C4H5LiO2", "space_group": "C2/c", "property": "dielectric response", "method": {"name": "r²SCAN perturbation theory for the field, and r²SCAN+rVV10 finite displacements for the vibrations, at 0 K", "program": "dft"}, "notes": ["Harmonic stretches of bonds to H lie several per cent above the real ones.", "Any group that turns in the real crystal, and would add to the static permittivity, is held here in one orientation.", "The indices and the reflectance, at normal incidence, hold well below the gap and above the vibrations, and the polarisability is by Clausius and Mossotti's relation. A single permittivity is a mean over directions, and the single index and the reflectance follow from the mean electronic permittivity. The principal indices are listed lowest first, and the birefringence is their spread.", "Tensors have x along a and y in the plane of a and b, and a Born tensor is that of the atom at its site's listed position, with a row for each direction of the field. An element's sites are numbered in the structure's order.", "The listed frequencies are harmonic, at Γ and transverse, with each degenerate set given once. Stability away from Γ wasn't calculated.", "The remaining notes are on the crystal's structure and ground state.", "The gap in r²SCAN+rVV10 is typically 20 to 30% too narrow, by our tests."], "structure": {"cell": {"a": 21.005, "b": 5.039, "c": 8.522, "beta": 104.27}, "sites": [["Li", "8f", 0.2459, 0.1477, 0.1474], ["H", "8f", 0.0055, 0.2856, 0.1081], ["H", "8f", 0.0564, 0.0002, 0.1263], ["H", "8f", 0.0678, 0.2726, 0.0041], ["H", "8f", 0.1079, 0.4445, 0.7551], ["H", "8f", 0.1359, -0.0057, 0.3925], ["C", "8f", 0.0557, 0.2162, 0.1173], ["C", "8f", 0.1025, 0.3406, 0.2569], ["C", "8f", 0.1386, 0.2088, 0.3841], ["C", "8f", 0.1839, 0.3442, 0.5214], ["O", "8f", 0.1966, 0.4125, 0.0088], ["O", "8f", 0.2082, 0.2066, 0.6466]], "relaxed_in": "r²SCAN+rVV10", "starting_structure": "a measured one from the Crystallography Open Database"}, "values": {"static_permittivity": 3.53, "electronic_permittivity": 2.55, "ionic_permittivity": 0.99, "refractive_index": 1.6, "principal_refractive_indices": [1.463, 1.563, 1.747], "birefringence": 0.285, "reflectance_below_the_gap": 0.053, "electronic_polarisability_Å3_per_formula_unit": 8.87, "static_permittivity_tensor": [[3.26, 0, 0.2], [0, 3.51, 0], [0.2, 0, 3.83]], "electronic_permittivity_tensor": [[2.35, 0, 0.38], [0, 2.44, 0], [0.38, 0, 2.85]], "born_charges_e": [{"site": "Li", "mean": 1.12, "tensor": [[1.05, -0.01, 0], [-0.14, 1.17, -0.05], [0.06, 0.2, 1.13]]}, {"site": "H1", "mean": 0.02, "tensor": [[-0.04, 0.04, -0.04], [0.05, 0.05, -0.03], [-0.09, -0.11, 0.05]]}, {"site": "H2", "mean": 0.0, "tensor": [[0.09, -0.05, -0.01], [-0.01, -0.16, 0.08], [-0.03, -0.05, 0.07]]}, {"site": "H3", "mean": 0.02, "tensor": [[0.09, -0.07, 0], [-0.02, 0.13, 0.02], [0.06, -0.05, -0.14]]}, {"site": "H4", "mean": 0.06, "tensor": [[0.16, 0.01, -0.06], [0.03, -0.08, 0.01], [-0.06, 0.01, 0.1]]}, {"site": "H5", "mean": 0.1, "tensor": [[0.18, -0.07, -0.08], [-0.08, 0.02, -0.05], [-0.06, -0.05, 0.08]]}, {"site": "C1", "mean": -0.08, "tensor": [[-0.06, 0, -0.19], [-0.01, 0.07, -0.05], [-0.17, 0.05, -0.26]]}, {"site": "C2", "mean": 0.25, "tensor": [[-0.03, 0.05, 0.45], [0.08, 0.1, -0.01], [0.35, -0.08, 0.68]]}, {"site": "C3", "mean": -0.47, "tensor": [[-0.46, -0.03, -0.37], [-0.07, 0.02, -0.13], [-0.33, -0.04, -0.96]]}, {"site": "C4", "mean": 1.84, "tensor": [[0.94, 0.47, 0.79], [0.29, 2.23, -0.44], [0.84, -0.04, 2.36]]}, {"site": "O1", "mean": -1.4, "tensor": [[-0.96, 0.42, -0.11], [0.42, -2.15, 0.12], [-0.11, 0.09, -1.09]]}, {"site": "O2", "mean": -1.45, "tensor": [[-0.96, 0.11, -0.38], [0.2, -1.39, 0.68], [-0.46, 0.44, -2.0]]}], "infrared_active_frequencies_cm-1": [64, 76, 94, 97, 120, 121, 143, 162, 184, 200, 209, 219, 223, 240, 244, 278, 282, 332, 362, 385, 390, 455, 458, 479, 515, 563, 569, 708, 720, 736, 738, 872, 878, 923, 925, 1009, 1017, 1019, 1022, 1062, 1065, 1134, 1137, 1277, 1279, 1307, 1309, 1377, 1390, 1415, 1437, 1450, 1453, 1456, 1464, 1561, 1577, 1689, 1692, 3000, 3001, 3057, 3057, 3099, 3100, 3121, 3121, 3158, 3158], "permittivity_that_each_adds": [0.01, 0.07, 0.07, 0.0, 0.01, 0.03, 0.02, 0.0, 0.0, 0.01, 0.0, 0.0, 0.0, 0.0, 0.04, 0.01, 0.0, 0.0, 0.18, 0.04, 0.03, 0.0, 0.03, 0.13, 0.06, 0.0, 0.04, 0.01, 0.0, 0.01, 0.01, 0.0, 0.01, 0.01, 0.0, 0.0, 0.01, 0.0, 0.0, 0.0, 0.0, 0.0, 0.0, 0.01, 0.0, 0.0, 0.0, 0.0, 0.0, 0.05, 0.01, 0.01, 0.0, 0.0, 0.0, 0.01, 0.04, 0.01, 0.0, 0.0, 0.0, 0.0, 0.0, 0.0, 0.0, 0.0, 0.0, 0.0, 0.0], "other_optical_frequencies_cm-1": [70, 91, 92, 102, 105, 107, 117, 132, 142, 172, 178, 184, 197, 199, 226, 245, 252, 252, 265, 272, 316, 338, 405, 413, 451, 453, 479, 522, 567, 573, 716, 725, 736, 741, 880, 888, 920, 920, 1011, 1018, 1022, 1022, 1064, 1065, 1135, 1135, 1277, 1277, 1308, 1309, 1389, 1392, 1423, 1434, 1445, 1450, 1474, 1479, 1547, 1580, 1692, 1693, 3003, 3003, 3056, 3057, 3099, 3100, 3121, 3121, 3158, 3158], "highest_polar_longitudinal_frequency_cm-1": 3158}, "ground_state": {"method": "r²SCAN+rVV10", "program": "dft", "energy_above_hull_meV_per_atom": 129, "magnetic_order": "none"}, "notes_on_the_results": {"notes": ["Light that passes straight through the layers has indices of 1.563 and 1.598, which differ by 0.034.", "For a field straight across the layers the static permittivity is 3.39. Of the 0.99 that the ions add to the mean permittivity, 0.18 comes from the vibration at 362 cm⁻¹ (kinetic energy 69% Li, 16% O and 13% C) and 0.13 from that at 479 cm⁻¹ (66% Li, 15% C and 14% O). The polar vibrations' mean frequency, weighted by what each adds and taken over inverse squares, is 189 cm⁻¹. That leaves out those under 76 cm⁻¹, which together add only 0.01.", "The lowest optical vibration's kinetic energy is 71% C and 19% H, and the highest one's 92% H.", "The structure's symmetry forbids piezoelectricity.", "The remaining notes are on the crystal's structure and ground state.", "Its volume ends 8% smaller than in the measured structure from which it began. The calculation leaves out thermal and zero-point expansion."], "on_the_method": {"known_error": "In our tests against measurements, in r²SCAN, electronic permittivities of main-group and closed-shell compounds were typically 4% too high (65 crystals), and static ones under 20 were 4% off (85, mostly measured at room temperature), but no tested crystal was molecular or hydrogen-bonded."}}, "run_times": {"this_property": ["r²SCAN+rVV10 finite-difference Γ-point phonons with their ground state (48 atoms, 24 k-points): 12 min on 16 vCPUs (Intel Xeon).", "r²SCAN DFPT permittivity and Born charges with their ground state (48 atoms, 24 k-points, further k-points of its own for the field's response): 17 s on 16 vCPUs (Intel Xeon).", "Together these used 3.4 vCPU-hours."]}}